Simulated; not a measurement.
{"formula": "Ca2Mg3Pd4", "space_group": "Cmce", "property": "plasma frequency and Fermi velocity", "method": {"name": "r²SCAN", "program": "The DFT code and BoltzTraP2 26.3.1", "known_error": "In our tests on 28 metals, its plasma frequencies missed the measured ones by 13% in the median and were mostly too high, most of all in the magnets Fe and FeSn, at 1.7 and 2.6 times the measured."}, "notes": ["BoltzTraP2 interpolated the bands from 1881 irreducible k-points. The sums over the Fermi surface are at 300 K, without spin–orbit coupling. The plasma frequency is Drude's, unscreened. All electrons are taken to have one mean free path λ, which isn't calculated. Correlations that make electrons heavier are left out."], "structure": {"cell": {"a": 5.903, "b": 16.361, "c": 7.351}, "sites": [["Ca", "8f", 0, 0.1018, 0.4128], ["Mg", "4a", 0, 0, 0], ["Mg", "8e", 0.25, 0.2686, 0.25], ["Pd", "8e", 0.25, 0.4311, 0.25], ["Pd", "8f", 0, 0.1673, 0.0231]], "relaxed_in": "r²SCAN", "starting_structure": "a calculated one from the Alexandria database"}, "values": {"plasma_frequency_eV": 3.28, "rms_fermi_velocity_1e5_m_per_s": 5.02, "resistivity_times_mean_free_path_1e-16_ohm_m2": 24.7, "lowest_plasma_frequency_eV": 3.07, "highest_plasma_frequency_eV": 3.53, "resistivity_times_mean_free_path_along_best_axis_1e-16_ohm_m2": 22.1, "resistivity_times_mean_free_path_along_worst_axis_1e-16_ohm_m2": 27.4}, "ground_state": {"method": "r²SCAN", "program": "dft", "energy_above_hull_meV_per_atom": 61, "magnetic_order": "none"}, "notes_on_the_results": {"notes": ["The plasma frequency is 3.53 eV along c, 3.22 along b and 3.07 along a, with a root mean square of 3.28. On their own k-mesh, these sums have 0.32 states per eV and atom at the Fermi level.", "The resistivity times λ is 22.1 × 10⁻¹⁶ Ω m² along c, 25.1 along b and 27.4 along a, with a harmonic mean of 24.7."]}, "run_times": {"this_property": ["r²SCAN single point with band energies, 11 runs (18 atoms, 144 k-points): from 21 s (bands at 50 k-points) to 1.7 min (bands at 320 k-points) on 16 vCPUs (Intel Xeon), summing to 12 min.", "BoltzTraP2, band interpolation and Boltzmann transport, 5 runs (18 atoms, 8 bands): from 3 s (116 irreducible k-points) to 26 s (1,881 irreducible k-points) on 4 vCPUs (AMD EPYC), summing to 48 s.", "Together these used 3.4 vCPU-hours."]}}